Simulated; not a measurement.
{"formula": "CsK2Cu3As2", "space_group": "R-3m", "property": "Bader charges", "method": {"name": "r²SCAN+rVV10, with Bader's analysis of the density", "program": "our DFT code", "known_error": "In our tests on over 100 crystals, our DFT code's and VASP's mean charges of an element differed by 0.01 e in the median, and by about 0.3 e at most, in perchlorates, where our DFT code's match a calculation with all the electrons."}, "notes": ["A Bader charge is not an oxidation state: in a salt it's usually smaller, and in an alloy it also counts how the atoms share the space.", "Our own script averages the atoms' charges, and gives any maximum of the density on a bond between two like atoms of a non-metal or metalloid to those atoms.", "The remaining notes are on the crystal's structure and ground state.", "The gap in r²SCAN+rVV10 is typically 20 to 30% too narrow, by our tests."], "structure": {"cell": {"a": 5.798, "c": 20.827}, "sites": [["Cs", "3a", 0, 0, 0], ["K", "6c", 0, 0, 0.4115], ["Cu", "9d", 0.5, 0, 0.5], ["As", "6c", 0, 0, 0.2446]], "relaxed_in": "r²SCAN+rVV10", "starting_structure": "a calculated one from the Open Quantum Materials Database"}, "values": {"mean_charges_e": {"Cs": 0.7, "K": 0.75, "Cu": -0.04, "As": -1.04}, "mean_basin_volumes_Å3": {"Cs": 35.8, "K": 20.5, "Cu": 19.9, "As": 32.8}}, "ground_state": {"method": "r²SCAN+rVV10", "program": "our DFT code", "energy_above_hull_meV_per_atom": 0, "magnetic_order": "none"}, "run_times": {"this_property": ["Our DFT code, r²SCAN+rVV10 single point with Bader charges (8 atoms, 196 k-points): 25 s on 4 vCPUs (Intel Xeon)."]}}